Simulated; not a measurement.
{"formula": "Ti12SnSb3", "space_group": "Pmmm", "property": "Mössbauer parameters", "of": {"nucleus": "121Sb"}, "method": {"name": "r²SCAN", "program": "dft", "known_error": "In our tests its isomer shifts missed 16 measured ones by 0.5 mm/s on average, and its quadrupole couplings missed 83 measured ones of various elements, three of them Sb's, by 10% in the median."}, "notes": ["The parameters are for atoms at rest. Velocities are for the γ ray of 37.13 keV. The coupling is eQVzz, for the ground level's tabulated quadrupole moment Q of −543 mb (Stone, IAEA, INDC(NDS)-0833, 2021). A site's number counts its element's sites in the structure's order.", "The hyperfine field rests on the calculated magnetic order, leaves out its orbital and dipolar parts, and isn't given as a value. At Sb in Pd₂MnSb it was 15% too large (Phys. Rev. C 13, OSTI 7362589).", "The isomer shift is against InSb, from the density at the nucleus by a straight line that is fitted to the measured shifts of 16 sites. In our tests that line put InSb itself at +0.47 mm/s, and not at zero. How well it ranks similar crystals hasn't been tested.", "Spin–orbit coupling is left out, which can move the gradients at and beside Sn and Sb. In our tests it moved some heavy elements' by next to nothing, and Bi's in Bi₂Se₃ by over half.", "The gradients are those of the magnetic state, whose order, uneven filling of the orbitals or slight distortion can give a site a gradient or an asymmetry that the structure's symmetry forbids.", "The remaining notes are on the crystal's structure and ground state.", "r²SCAN can give a metal moments that are too large, or that the real one lacks, and can choose the wrong order."], "values": {"sites": {"Sb1": {"isomer_shift_mm_per_s": 2.96, "quadrupole_coupling_mm_per_s": 0.31, "Vzz_1e21_V_per_m2": -0.72, "asymmetry": 0.52, "Vzz_axis": "along c", "contact_hyperfine_field_T": null}, "Sb2": {"isomer_shift_mm_per_s": 2.9, "quadrupole_coupling_mm_per_s": 0.14, "Vzz_1e21_V_per_m2": -0.31, "asymmetry": 0.11, "Vzz_axis": "along a", "contact_hyperfine_field_T": null}}, "mean_isomer_shift_mm_per_s": 2.92}, "structure": {"cell": {"a": 5.235, "b": 5.243, "c": 10.47}, "sites": [["Ti", "2m", 0, 0.2518, 0], ["Ti", "2n", 0, 0.2496, 0.5], ["Ti", "2s", 0.5, 0, 0.1252], ["Ti", "2s", 0.5, 0, 0.3753], ["Ti", "4x", 0.2513, 0.5, 0.2509], ["Sn", "1f", 0.5, 0.5, 0], ["Sb", "1h", 0.5, 0.5, 0.5], ["Sb", "2q", 0, 0, 0.2501]], "relaxed_in": "r²SCAN", "starting_structure": "a calculated one from the Alexandria database"}, "ground_state": {"method": "r²SCAN", "program": "dft", "energy_above_hull_meV_per_atom": 3, "magnetic_order": "ferromagnetic"}, "notes_on_the_results": {"notes": ["At Sb1 the calculation gives a contact hyperfine field of −31.3 T, counted as positive along the crystal's net spin moment.", "At Sb2 the calculation gives a contact hyperfine field of −29.7 T, counted as positive along the crystal's net spin moment.", "By Löwdin's projections, Sb1's valence shell holds 1.49 s and 3.94 p electrons, of which the p orbital along the axis of Vzz holds 1.31 electrons, and the two across it 1.31 each on average; Sb2's valence shell holds 1.50 s and 3.94 p electrons, of which the p orbital along the axis of Vzz holds 1.31 electrons, and the two across it 1.31 each on average. These counts move charge from anions to cations, so they compare only between sites with like neighbours, and to about 0.03 electron. In our tests an imbalance of under 0.2 electron followed the gradient poorly. In a few test crystals an s electron was worth about −19 mm/s of shift, and a p electron +1."]}, "run_times": {"this_property": ["r²SCAN single point with electric field gradients, 2 runs (16 atoms, spin-polarised): 1.8 min (294 k-points) and 3.6 min (648 k-points) on 16 vCPUs (Intel Xeon).", "r²SCAN single point (16 atoms, 320 k-points, spin-polarised): 2.5 min on 16 vCPUs (Intel Xeon).", "Together these used 2.1 vCPU-hours."]}}